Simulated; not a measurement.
{"formula": "C24H20Cl2CuN4O4", "space_group": "P-1", "property": "orbital make-up of the electronic states", "method": {"name": "r²SCAN+rVV10, with Löwdin's projections of the states", "program": "our DFT code", "known_error": "In our tests on 61 crystals, our DFT code and VASP agreed within 0.05 eV on a centre and 1 point on a share nine times in ten, but another choice of orbitals often changes a share by 10 to 60% of itself, and typically moves a centre by 0.1 eV, or by 0.3 for an early metal's d and 0.7 for a metal's p."}, "notes": ["Our DFT code projects the states on free atoms' orbitals, made orthogonal by Löwdin's method, and our own script averages over energy, so counts and shares are approximate.", "A shell's centre is the mean energy of the middle 80% of its filled states, over all its element's atoms, and its marks are the means around their 10% and 90% points. Its count includes its share of the bonds, so a formally empty shell has one too.", "What a shell has below the lowest energy that is counted, as in the 2s bands of N, O and F, is left out, so its count can be short.", "Energies are from the valence-band top, and states are counted down to −12 eV. A shell may have gaps between its marks, so its centre is a mean and needn't be a level. Weight in a distant band can pull a mark far out, and the centre too.", "The shares of the highest filled and the lowest empty state are means over any states that are degenerate with them. Those within 0.3 eV can differ, since a flatter band nearby can outweigh that state.", "The rest of the states lies in shells that aren't named, such as most elements' outer s, or in no orbital, as between the atoms. Most metals' empty p shells aren't projected on, so their neighbours' counts and shares take in part of that weight.", "The remaining notes are on the crystal's structure and ground state.", "r²SCAN binds monovalent Cu in oxides too weakly against divalent Cu and the metal, by about 0.1 eV for each Cu atom in our test against measurement. So it makes Cu₂O unstable against CuO and Cu, though the real one is stable.", "Without a U, the gap in r²SCAN+rVV10 of a compound with moments on an open d shell can be several times too narrow.", "r²SCAN+rVV10 can choose the wrong magnetic order, or give one to a crystal that really has none."], "caution": "The crystal's structure or ground state is in some doubt; see the notes after the results.", "values": {"filled_shells": {"N 2p": {"electrons_per_atom": 2.9, "centre_eV": -6.17, "lower_mark_eV": -9.9, "upper_mark_eV": -2.1}, "H 1s": {"electrons_per_atom": 0.6, "centre_eV": -6.39, "lower_mark_eV": -9.6, "upper_mark_eV": -4.0}, "Cu 3d": {"electrons_per_atom": 9.3, "centre_eV": -2.26, "lower_mark_eV": -4.5, "upper_mark_eV": -0.6}, "C 2p": {"electrons_per_atom": 2.6, "centre_eV": -5.52, "lower_mark_eV": -9.6, "upper_mark_eV": -1.8}, "O 2p": {"electrons_per_atom": 4.8, "centre_eV": -4.02, "lower_mark_eV": -8.0, "upper_mark_eV": -1.4}, "Cl 3p": {"electrons_per_atom": 5.7, "centre_eV": -1.31, "lower_mark_eV": -2.4, "upper_mark_eV": -0.8}}, "shares_within_0.3_eV_of_the_valence_band_top_percent": {"Cu 3d": 36, "Cl 3p": 20, "O 2p": 16, "C 2p": 12, "N 2p": 10, "H 1s": 1, "the rest": 5}, "shares_within_0.3_eV_of_the_conduction_band_bottom_percent": {"Cu 3d": 42, "C 2p": 27, "N 2p": 14, "O 2p": 10, "H 1s": 1, "the rest": 7}, "shares_of_the_highest_filled_state_percent": {"Cu 3d": 28, "O 2p": 25, "N 2p": 18, "C 2p": 18, "Cl 3p": 3, "H 1s": 1, "the rest": 7}, "shares_of_the_lowest_empty_state_percent": {"Cu 3d": 41, "C 2p": 30, "N 2p": 12, "O 2p": 9, "H 1s": 1, "the rest": 7}, "other_spins_edge_below_the_valence_band_top_eV": 0.17, "other_spins_edge_above_the_conduction_band_bottom_eV": 0.36, "top_and_bottom_have_opposite_spins": true}, "structure": {"cell": {"a": 8.508, "b": 8.664, "c": 8.735, "alpha": 67.6, "beta": 86.53, "gamma": 62.72}, "sites": [["N", "2i", 0.1934, 0.8817, 0.8795], ["N", "2i", 0.3166, 0.9571, 0.1349], ["H", "2i", 0.0322, 0.2957, 0.4834], ["H", "2i", 0.0048, 0.9325, 0.7072], ["H", "2i", 0.1241, 0.4802, 0.8724], ["H", "2i", 0.1176, 0.4121, 0.369], ["H", "2i", 0.1891, 0.338, 0.675], ["H", "2i", 0.2202, 0.4997, 0.1255], ["H", "2i", 0.2237, 0.7631, 0.5502], ["H", "2i", 0.2709, 0.0813, 0.3022], ["H", "2i", 0.4074, 0.1175, 0.5572], ["H", "2i", 0.4506, 0.4088, 0.3349], ["Cu", "1a", 0, 0, 0], ["C", "2i", 0.1467, 0.8675, 0.7449], ["C", "2i", 0.2621, 0.3996, 0.9307], ["C", "2i", 0.2699, 0.7714, 0.6586], ["C", "2i", 0.3146, 0.4106, 0.0677], ["C", "2i", 0.3298, 0.2591, 0.7239], ["C", "2i", 0.3726, 0.9731, 0.266], ["C", "2i", 0.3691, 0.8029, 0.9366], ["C", "2i", 0.3881, 0.279, 0.8587], ["C", "2i", 0.4289, 0.8267, 0.0723], ["C", "2i", 0.4479, 0.6781, 0.7208], ["C", "2i", 0.4506, 0.1352, 0.6606], ["C", "2i", 0.5019, 0.69, 0.8629], ["O", "2i", 0.1049, 0.2992, 0.3922], ["O", "2i", 0.1514, 0.082, 0.0625], ["Cl", "2i", 0.1369, 0.6779, 0.3179]], "relaxed_in": "r²SCAN+rVV10", "starting_structure": "a measured one from the Crystallography Open Database"}, "ground_state": {"method": "r²SCAN+rVV10", "program": "our DFT code", "energy_above_hull_meV_per_atom": 267, "magnetic_order": "ferromagnetic", "kind_of_order_is_decided_in_this_method": false}, "notes_on_the_results": {"notes": ["The remaining notes are on the crystal's structure and ground state.", "The magnetic order is undecided, since the lowest states are too close to rank with confidence. The spins lie 8.5 Å or more apart and hardly couple, so they would be paramagnetic at all but the lowest temperatures."]}, "run_times": {"this_property": ["Our DFT code, r²SCAN+rVV10 single point with density of states (55 atoms, 4×4×4 k-mesh, 448-point k-mesh for the density of states, spin-polarised): 3.3 min on 16 vCPUs (AMD EPYC)."]}}